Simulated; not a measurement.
{"formula": "K2SrUTe4", "space_group": "P2/m", "property": "band gap", "method": {"name": "HSE06, without phonons or spin–orbit coupling", "program": "dft", "known_error": "We have no test on such magnets, and in our tests on four magnetic dioxides of actinides HSE06 missed the measured gap by 0.3 eV on average."}, "notes": ["The least direct gap is taken within one spin.", "Spin–orbit coupling, which is left out, splits the 5f bands of uranium, and may change this gap markedly.", "HSE06 with spin–orbit coupling isn't set up here for magnets.", "Coordinates of k are in the reciprocal axes of the conventional cell.", "The remaining notes are on the crystal's structure and ground state.", "A partly filled 5f shell has several states in r²SCAN, and a calculation can end in one that is up to 0.1 eV per atom above the lowest, with another gap and another ranking of the magnetic orders.", "The ground state's moments on uranium are the spins alone, without the orbital moments that spin–orbit coupling brings. The real moments on uranium, and their order, may be quite different, or they may vanish.", "Spin–orbit coupling, which is left out, splits the 5f bands of uranium, and may change the band gap markedly.", "r²SCAN+rVV10 can choose the wrong magnetic order, or give one to a crystal that really has none."], "structure": {"cell": {"a": 8.042, "b": 4.644, "c": 8.466, "beta": 108.12}, "sites": [["K", "1a", 0, 0, 0], ["K", "1e", 0.5, 0.5, 0], ["Sr", "1f", 0, 0.5, 0.5], ["U", "1g", 0.5, 0, 0.5], ["Te", "2m", 0.2628, 0, 0.718], ["Te", "2n", 0.2777, 0.5, 0.2858]], "relaxed_in": "r²SCAN+rVV10", "starting_structure": "a calculated one from the Alexandria database"}, "values": {"band_gap_eV": 1.54, "gap_type": "indirect", "valence_top_at": "Γ", "conduction_bottom_at": "zone-boundary point k = (0, 0.5, 0)", "least_direct_gap_eV": 1.83, "least_direct_gap_at": "zone-boundary point k = (0.5, 0, −0.5)", "band_gap_with_spin_orbit_eV": null}, "ground_state": {"method": "r²SCAN+rVV10", "program": "dft", "energy_above_hull_meV_per_atom": 8, "band_gap_eV": 0.35, "magnetic_order": "ferromagnetic"}, "notes_on_the_results": {"notes": ["Both edges belong to the majority spin."]}, "run_times": {"this_property": ["HSE06 single point with band energies, 2 runs (8 atoms, 45 k-points, bands at 7 k-points, spin-polarised): 12 to 24 min each on 16 vCPUs (Intel Xeon).", "PBEsol+U single point, 2 runs (8 atoms, 12 k-points, spin-polarised): 11 to 50 s each on 4 vCPUs (Intel Xeon).", "PBEsol+U search for the lowest filling of the orbitals (8 atoms, 12 k-points, spin-polarised, light settings): 3.0 min on 4 vCPUs (Intel Xeon).", "Together these used 10 vCPU-hours."]}}